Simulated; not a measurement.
{"formula": "Hg3ZnS4", "space_group": "P-43m", "property": "point defect", "of": {"defect": "interstitial Hg"}, "method": {"name": "HSE06 supercell at one k-point, with the atoms held where r²SCAN+rVV10 left them after a search in PBEsol, and corrected for its size", "program": "VASP 6.6.1, with our DFT code for the band gap and the permittivities, and pydefect 0.10.1 for the correction", "known_error": "This sort of defect wasn't checked systematically, but donors' levels deeper than 0.1 eV were 0.3 eV from measured ones on average, and anion vacancies' 0.5 eV."}, "notes": ["Only its likeliest places were calculated, so a lower one may have been missed. Only the nearest neighbours are listed, so longer bonds may be left out.", "A shallow level's depth isn't the hybrid's own, since the model takes its mass and permittivity from the study in r²SCAN."], "caution": "Some of these results are doubtful; see the notes after them.", "values": {"host_band_gap_eV": 1.04, "stable_charges": [2, 1, 0], "further_charges_may_be_stable": true, "transition_levels": [{"charges": "+2/+1", "above_valence_band_eV": 1.03, "below_conduction_band_eV": 0.01, "kind": "shallow donor"}, {"charges": "+1/0", "above_valence_band_eV": 1.04, "below_conduction_band_eV": 0.0, "kind": "shallow donor"}]}, "structure": {"cell": {"a": 5.757}, "sites": [["Hg", "3c", 0, 0.5, 0.5], ["Zn", "1a", 0, 0, 0], ["S", "4e", 0.2343, 0.2343, 0.2343]], "relaxed_in": "r²SCAN+rVV10", "starting_structure": "a calculated one from the Alexandria database"}, "ground_state": {"method": "r²SCAN+rVV10", "program": "our DFT code", "energy_above_hull_meV_per_atom": 42, "magnetic_order": "none"}, "notes_on_the_results": {"notes": ["Charges from +2 to 0 were calculated, in a supercell of 48 atoms whose images lie 10.0 Å apart. There, at one mean-value k-point, away from Γ, VASP relaxed seven defect structures with PBEsol, and then, with r²SCAN+rVV10, the best at each charge that the defect held. A relaxation stops, often at its first step in the second functional, once it is predicted to gain under 4 meV more in the first or 8 meV in the second, and that gain is counted. One that runs out of steps may have up to 50 meV left. The size correction (after Kumagai and Oba) uses a static permittivity of 18.5, from our DFT code's perturbation theory with r²SCAN. That functional gives this crystal a direct gap of only 0.44 eV, so the permittivity is a rough one, from a coarse k-mesh that avoids the points of high symmetry.", "VASP then ran HSE06 on three of the defect's structures and on the perfect cell, with the atoms held. Those are the states that were stable in r²SCAN or might become so, and the hybrid hasn't tested any other charge. The valence-band top is the perfect cell's highest level, moved by r²SCAN's step from its k-point to the true top, and the gap of 1.0 eV is HSE06's by our DFT code. These values leave out spin–orbit coupling, which narrows the ground state's gap by 0.04 eV.", "As the Fermi level rises through the gap, the defect's charge goes from +2 to +1, then 0. (+2/+1) is shallow: no deeper state of its electron was found, and a hydrogen-like model with a calculated band mass of 0.085 free-electron masses binds it by roughly 0.013 eV. (+1/0) is shallow: no deeper state of its electron was found, and a hydrogen-like model with a calculated band mass of 0.085 free-electron masses binds it by under 0.01 eV. No negative state was found to be stable in the gap.", "Counting from the valence-band top, the study from r²SCAN+rVV10's energies, in the same gap, has (+2/+1) shallow, about 0.013 eV from the conduction-band bottom by a hydrogen-like model; (+1/0) shallow, under 0.01 eV from the conduction-band bottom by a hydrogen-like model.", "At a charge of +2, it has 4 S at 2.57 Å, 2 Zn at 3.01 Å and 3 Hg at 3.12 Å.", "No run was made at a negative charge, since the search stops where PBEsol shows no level of the defect's own for more electrons, so such a state isn't ruled out.", "The remaining notes are on the crystal's structure and ground state.", "In r²SCAN+rVV10, a gap as narrow as this crystal's is often half the real one, or less."]}, "run_times": {"this_property": ["Our DFT code, r²SCAN single point, 2 runs (8 atoms): 4 s (54 k-points) and 6 s (256 k-points) on 4 vCPUs (AMD EPYC).", "Our DFT code, r²SCAN single point with band energies, 3 runs (8 atoms): from 5 s (128 k-points, bands at 2 k-points) to 12 s (128 k-points, bands at 48 k-points) on 4 vCPUs (AMD EPYC), summing to 25 s.", "Our DFT code, HSE06 single point with band energies (8 atoms, 5×5×5 k-mesh, bands at 2 k-points): 45 s on 16 vCPUs (AMD EPYC).", "Our DFT code, r²SCAN DFPT permittivity and Born charges with their ground state (8 atoms, 54 k-points): 1.7 min on 4 vCPUs (AMD EPYC).", "Our DFT code, r²SCAN DFPT Γ-point phonons with their ground state (8 atoms, 54 k-points): 9.4 min on 4 vCPUs (AMD EPYC).", "pydefect, finite-size charge corrections, 9 runs: 2 to 3 s each on 4 vCPUs (AMD EPYC), summing to 21 s.", "Its runs, timed or not, include those on the perfect crystal, and the semilocal search for the defect's structures."]}}